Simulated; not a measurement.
{"formula": "CuGa2AsS2", "space_group": "I-4m2", "property": "point defect", "of": {"defect": "As vacancy"}, "method": {"name": "DD-RSH-CAM supercell at one k-point, with the atoms held where r²SCAN left them after a search in PBEsol, and corrected for its size", "program": "VASP 6.6.1, with our DFT code for the band gap and the permittivities, and pydefect 0.10.1 for the correction", "known_error": "Seven anion vacancies' levels were 0.2 eV from measured ones on average."}, "notes": ["Those differ slightly, which adds to the error of any difference between the runs, and can by itself fail a check.", "Charges from +3 to −3 were calculated, in a supercell of 54 atoms whose images lie 11.5 Å apart. There, at one mean-value k-point, away from Γ, VASP relaxed 18 defect structures with PBEsol, and then, with r²SCAN, the best at each charge that the defect held. A relaxation stops, often at its first step in the second functional, once it is predicted to gain under 4 meV more in the first or 8 meV in the second, and that gain is counted. One that runs out of steps may have up to 50 meV left. The size correction (after Kumagai and Oba) uses a static permittivity of 9.9 to 11.4 by axis, from our DFT code's perturbation theory with r²SCAN. That functional gives this crystal a direct gap of only 0.40 eV, so the permittivity is a rough one, from a coarse k-mesh that avoids the points of high symmetry.", "The remaining notes are on the crystal's structure and ground state.", "r²SCAN puts Cu's and Ag's filled d levels too high, so such a compound's gap is typically 0.6 to 1.1 eV too narrow, and can close."], "values": {"host_band_gap_eV": 1.49, "stable_charges": [1, -1], "transition_levels": [{"charges": "+1/-1", "above_valence_band_eV": 0.68, "below_conduction_band_eV": 0.8}]}, "structure": {"cell": {"a": 3.841, "c": 16.24}, "sites": [["Cu", "2a", 0, 0, 0], ["Ga", "4e", 0, 0, 0.3393], ["As", "2c", 0, 0.5, 0.25], ["S", "4f", 0, 0.5, 0.5782]], "relaxed_in": "r²SCAN", "starting_structure": "a calculated one, made by putting other elements into a structure from the Materials Project or the Crystallography Open Database and relaxing it with the learned potential PET-OMat"}, "ground_state": {"method": "r²SCAN", "program": "our DFT code", "energy_above_hull_meV_per_atom": 39, "magnetic_order": "none"}, "notes_on_the_results": {"notes": ["VASP then ran DD-RSH-CAM on four of the defect's structures and on the perfect cell, with the atoms held. Those are the states that were stable in r²SCAN or might become so, and the hybrid hasn't tested any other charge. The valence-band top is the perfect cell's highest level, moved by r²SCAN's step from its k-point to the true top, and the gap of 1.5 eV is DD-RSH-CAM's by our DFT code. DD-RSH-CAM's share of exact exchange falls from 100% at short range to 11% at long range, which is the inverse of the crystal's electronic permittivity, and is half way between at 0.4 Å. In our tests DD-RSH-CAM gives Cu₂O its measured gap, but makes those of CuCl, CuBr and CuI 0.5 to 0.8 eV too wide.", "As the Fermi level rises through the gap, the defect's charge goes from +1 to −1. (+1/−1) lies 0.68 eV above the valence-band top and 0.80 eV below the conduction-band bottom. It takes more than one electron at once (negative U), and there the charge 0 lies 0.61 eV higher by a hydrogen-like estimate.", "Counting from the valence-band top, the study from r²SCAN's energies, in HSE06's gap of 1.2 eV, has (+1/−1) at 0.33 eV. That puts (+1/−1) 0.83 eV below HSE06's conduction-band bottom.", "At a charge of +1, its 4 nearest Ga (at first 2.41 Å away) move by up to 0.5 Å outwards and 0.4 Å inwards. At a charge of −1, its 4 nearest Ga (at first 2.41 Å away) move about 0.35 Å inwards."]}, "run_times": {"this_property": ["Our DFT code, r²SCAN DFPT permittivity and Born charges with their ground state (6 atoms, 400 k-points, further k-points of its own for the field's response): 25 s on 16 vCPUs (AMD EPYC).", "Our DFT code, RPA@r²SCAN dielectric matrix at one q-point with its ground state (6 atoms, 9 k-points, 1,075 empty bands, 150 eV screening cutoff): 17 s on 16 vCPUs (AMD EPYC).", "Our DFT code, DD-RSH-CAM single point (6 atoms, 147 k-points): 34 s on 16 vCPUs (AMD EPYC).", "Our DFT code, r²SCAN single point (6 atoms, 72 k-points): 6 s on 4 vCPUs (AMD EPYC).", "Our DFT code, HSE06 single point (6 atoms, 147 k-points): 26 s on 16 vCPUs (AMD EPYC).", "Our DFT code, r²SCAN single point with band energies (6 atoms, 144 k-points, bands at 4 k-points): 7 s on 4 vCPUs (AMD EPYC).", "Our DFT code, r²SCAN DFPT permittivity and Born charges with their ground state (6 atoms, 64 k-points): 2.8 min on 4 vCPUs (AMD EPYC).", "Our DFT code, r²SCAN DFPT Γ-point phonons with their ground state (6 atoms, 64 k-points): 12 min on 4 vCPUs (AMD EPYC).", "pydefect, finite-size charge corrections, 23 runs: 2 to 4 s each on 4 vCPUs (AMD EPYC), summing to 55 s.", "Its runs, timed or not, include those on the perfect crystal, and the semilocal search for the defect's structures."]}}